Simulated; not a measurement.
{"formula": "Pt9AuAl2", "space_group": "P4/mmm", "property": "Bader charges", "method": {"name": "r²SCAN, with Bader's analysis of the density", "program": "our DFT code", "known_error": "In our tests on over 100 crystals, our DFT code's and VASP's mean charges of an element differed by 0.01 e in the median, and by about 0.3 e at most, in perchlorates, where our DFT code's match a calculation with all the electrons."}, "notes": ["Sites are numbered by element in the order of the structure's list, and are given only where an element's atoms differ by 0.05 e or more.", "A Bader charge is not an oxidation state: in a salt it's usually smaller, and in an alloy it also counts how the atoms share the space.", "Our own script averages the atoms' charges, and gives any maximum of the density on a bond between two like atoms of a non-metal or metalloid to those atoms.", "Electrons between the atoms, as in an electride, count as an atom's unless the density has a maximum there.", "The values leave out spin–orbit coupling."], "values": {"mean_charges_e": {"Pt": -0.49, "Au": 0.01, "Al": 2.21}, "charges_of_unlike_sites_e": {"Pt1": -0.08, "Pt2": -0.65, "Pt3": -0.62, "Pt4": -0.46}, "mean_basin_volumes_Å3": {"Pt": 17.3, "Au": 15.8, "Al": 5.0}}, "structure": {"cell": {"a": 3.909, "c": 11.854}, "sites": [["Pt", "1a", 0, 0, 0], ["Pt", "2e", 0, 0.5, 0.5], ["Pt", "2g", 0, 0, 0.3394], ["Pt", "4i", 0, 0.5, 0.1772], ["Au", "1c", 0.5, 0.5, 0], ["Al", "2h", 0.5, 0.5, 0.3312]], "relaxed_in": "r²SCAN", "starting_structure": "a calculated one from the Alexandria database"}, "ground_state": {"method": "r²SCAN", "program": "our DFT code", "energy_above_hull_meV_per_atom": 38, "magnetic_order": "none"}, "run_times": {"this_property": ["Our DFT code, r²SCAN single point with Bader charges (12 atoms, 486 k-points): 44 s on 4 vCPUs (Intel Xeon)."]}}